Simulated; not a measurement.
{"formula": "CaLa2SbN", "space_group": "P4/mmm", "property": "orbital make-up of the electronic states", "method": {"name": "r²SCAN+rVV10, with Löwdin's projections of the states", "program": "our DFT code", "known_error": "In our tests on 61 crystals, our DFT code and VASP agreed within 0.05 eV on a centre and 1 point on a share nine times in ten, but another choice of orbitals often changes a share by 10 to 60% of itself, and typically moves a centre by 0.1 eV, or by 0.3 for an early metal's d and 0.7 for a metal's p."}, "notes": ["Our DFT code projects the states on free atoms' orbitals, made orthogonal by Löwdin's method, and our own script averages over energy, so counts and shares are approximate.", "A shell's centre is the mean energy of the middle 80% of its filled states, over all its element's atoms, and its marks are the means around their 10% and 90% points. Its count includes its share of the bonds, so a formally empty shell has one too.", "What a shell has below the lowest energy that is counted, as in the 2s bands of N, O and F, is left out, so its count can be short.", "Energies are from the Fermi level, and states are counted down to −12 eV, or −17 for Sb 5s. A shell may have gaps between its marks, so its centre is a mean and needn't be a level. Weight in a distant band can pull a mark far out, and the centre too.", "Densities of states are of both spins, and are converged to about 5%, except beside narrow peaks and in dips. Those at the Fermi level are averaged over about 0.1 eV, so beside a steep edge they take in its tail.", "The rest of the states lies in shells that aren't named, such as most elements' outer s, or in no orbital, as between the atoms. Most metals' empty p shells aren't projected on, so their neighbours' counts and shares take in part of that weight.", "The empty d shell of Ca is projected on for the shares, and not for the counts.", "The d shells of Ca and La are wide enough to take in part of the neighbours' states, so their weight in the filled states and at the Fermi level can be too high.", "The f shell of La is empty in the free atom, so its count is mixed in from other states, and its weight in the filled states and at the Fermi level depends much on the projection.", "These states are calculated without spin–orbit coupling, which would split Sb 5p."], "values": {"filled_shells": {"La 5d": {"electrons_per_atom": 2.1, "centre_eV": -2.5, "lower_mark_eV": -5.5, "upper_mark_eV": -0.2}, "La 4f": {"electrons_per_atom": 0.2, "centre_eV": -2.31, "lower_mark_eV": -3.9, "upper_mark_eV": -0.2}, "Sb 5s": {"electrons_per_atom": 1.5, "centre_eV": -9.88, "lower_mark_eV": -10.1, "upper_mark_eV": -9.7}, "Sb 5p": {"electrons_per_atom": 3.9, "centre_eV": -3.17, "lower_mark_eV": -4.0, "upper_mark_eV": -2.6}, "N 2p": {"electrons_per_atom": 4.1, "centre_eV": -3.43, "lower_mark_eV": -4.5, "upper_mark_eV": -2.3}}, "states_at_the_fermi_level_per_eV_per_atom": 0.62, "mean_states_per_eV_per_atom_in_ranges_from_the_fermi_level": {"−1.5 to 0 eV": 0.26, "−0.3 to 0 eV": 0.53, "0 to 0.3 eV": 0.76, "0 to 1.5 eV": 1.08}, "shares_at_the_fermi_level_percent": {"La 5d": 63, "Ca 3d": 17, "La 4f": 9, "Sb 5p": 3, "N 2p": 2, "the rest": 6}, "states_at_the_fermi_level_per_eV_per_atom_of_its_element": {"Ca 3d": 0.54, "La 5d": 0.97, "La 4f": 0.13, "Sb 5s": 0.013, "Sb 5p": 0.096, "N 2p": 0.049}}, "structure": {"cell": {"a": 5.048, "c": 4.889}, "sites": [["Ca", "1a", 0, 0, 0], ["La", "2e", 0, 0.5, 0.5], ["Sb", "1c", 0.5, 0.5, 0], ["N", "1b", 0, 0, 0.5]], "relaxed_in": "r²SCAN+rVV10", "starting_structure": "a calculated one from the Alexandria database"}, "ground_state": {"method": "r²SCAN+rVV10", "program": "our DFT code", "energy_above_hull_meV_per_atom": 70, "magnetic_order": "none"}, "notes_on_the_results": {"notes": ["Within 1.5 eV of the Fermi level the density of states, per eV and atom and averaged over about 0.1 eV, is highest (1.39) at +1.45 eV. Within 1.5 eV of the Fermi level it is lowest (0.028) at the lower end of that range."]}, "run_times": {"this_property": ["Our DFT code, r²SCAN+rVV10 single point with density of states, 2 runs (5 atoms, 7×7×7 k-mesh, 2,366-point k-mesh for the density of states): 23 s each on 4 vCPUs (AMD EPYC).", "Of these, the runs added for the analysis of the shells (methods run: r²SCAN+rVV10) used 92 vCPU-seconds.", "Of these, the runs added for the analysis of the Fermi level (methods run: r²SCAN+rVV10) used 92 vCPU-seconds.", "A calculation may also rest on runs that weren't added for it."]}}